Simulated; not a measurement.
{"material": "amorphous Hf₅₃Ta₂₅Si₂₂ oxide", "nominal_atomic_percent": {"Hf": 16.96, "O": 68.0, "Si": 7.04, "Ta": 8.0}, "how_its_cells_were_made": "The learned potential PET-MAD-S 1.6 cooled 6 melts of about 100 atoms (starting temperature 4300 to 4500 K) at 94 to 99 K/ps, with its pressure corrected to DFT's, to 45% of their starting temperature, and then to 300 K in a few ps. VASP, in r²SCAN+rVV10 without spin, then relaxed each glass's atoms and volume at 0 K. Springs kept the hot anions from pairing. So fast a quench leaves more disorder than a real glass has, and the composition may really crystallise or unmix.", "cell": "Number 5 of 6. One cell's values scatter about the glass's.", "atoms_in_the_cell": {"Hf": 17, "O": 68, "Si": 7, "Ta": 8}, "structure": {"method": "A learned potential's quench, last relaxed in r²SCAN+rVV10 by our DFT code.", "cubic_cell_side_angstrom": 11.164, "positions_angstrom": {"Hf": [[4.01, 2.84, 4.03], [2.06, 8.61, 9.88], [7.85, 9.71, 0.2], [5.22, 5.9, 2.4], [6.44, 9.39, 3.08], [5.0, 8.45, 0.26], [2.69, 8.57, 2.53], [8.65, 6.6, 1.71], [0.11, 11.07, 6.43], [4.85, 0.22, 9.55], [1.06, 5.76, 1.19], [1.57, 0.89, 9.43], [0.45, 7.19, 6.88], [6.91, 1.14, 3.08], [10.27, 5.12, 4.01], [1.59, 4.61, 9.33], [6.63, 5.97, 10.45]], "O": [[6.79, 8.13, 9.97], [1.24, 9.75, 3.28], [9.36, 0.03, 10.98], [10.84, 7.17, 4.79], [1.65, 6.76, 10.69], [9.23, 0.11, 6.59], [1.14, 5.13, 3.42], [3.62, 8.95, 4.3], [8.04, 1.96, 1.47], [4.08, 7.96, 9.63], [8.66, 5.82, 10.73], [2.97, 10.46, 9.38], [7.14, 8.2, 7.19], [4.96, 6.39, 0.31], [1.83, 0.71, 7.24], [5.44, 2.29, 0.95], [10.99, 0.04, 8.52], [4.33, 4.14, 2.23], [5.79, 10.26, 11.16], [9.49, 8.55, 10.95], [9.04, 3.13, 10.73], [4.88, 8.19, 2.3], [3.33, 1.5, 10.71], [3.48, 5.09, 8.82], [5.66, 6.01, 4.33], [4.27, 1.33, 8.0], [3.74, 10.33, 6.56], [1.58, 2.77, 8.86], [5.39, 11.06, 2.91], [9.15, 4.57, 8.48], [2.48, 7.79, 7.81], [5.94, 2.59, 3.95], [10.36, 5.57, 1.74], [5.77, 10.04, 8.45], [0.37, 1.68, 10.95], [11.06, 4.78, 10.49], [3.06, 8.97, 0.6], [1.14, 9.26, 6.11], [4.65, 7.4, 6.45], [0.19, 1.24, 4.95], [8.36, 9.84, 9.04], [9.52, 8.34, 2.42], [2.14, 6.85, 5.35], [2.28, 4.17, 0.4], [8.55, 5.92, 3.53], [7.17, 8.15, 4.51], [9.71, 6.88, 7.31], [0.95, 7.55, 2.21], [5.93, 6.17, 8.53], [3.16, 6.47, 2.88], [9.93, 9.97, 4.64], [3.56, 1.56, 5.42], [7.09, 8.14, 1.32], [10.03, 4.66, 5.92], [0.72, 10.01, 10.65], [7.64, 5.57, 6.42], [0.19, 8.41, 8.66], [2.9, 2.0, 2.49], [7.77, 10.52, 2.03], [7.19, 10.74, 4.65], [6.68, 1.25, 9.86], [3.3, 4.51, 4.81], [0.92, 5.53, 7.76], [10.26, 3.25, 3.37], [10.63, 0.97, 2.31], [6.96, 5.43, 1.42], [8.86, 1.21, 4.17], [6.42, 4.05, 10.09]], "Si": [[3.4, 0.77, 6.78], [7.01, 9.04, 8.54], [2.44, 5.72, 4.2], [9.52, 4.6, 10.06], [9.14, 5.4, 7.05], [8.71, 10.99, 5.11], [10.39, 1.71, 3.76]], "Ta": [[6.55, 6.96, 5.74], [10.9, 8.63, 3.57], [9.95, 1.56, 0.66], [4.19, 6.67, 8.27], [6.96, 2.57, 11.05], [3.5, 2.79, 0.97], [3.07, 8.7, 6.01], [10.32, 9.65, 9.64]]}}, "density": {"method": "The volume that VASP's r²SCAN+rVV10 gave after the learned potential's quench.", "known_error": "It was 4% from the measured density (root mean square) in 45 oxide glasses and dense films.", "g_per_cm3": 6.88}, "thermal_conductivity": {"method": "Calculated by the harmonic theory of Allen and Feldman, in r²SCAN+rVV10 without spin, by our plane-wave PAW DFT code. That relaxed the cell's atoms again at its volume, to 0.003 eV/Å, and found its force constants by perturbation theory, at 500 eV and Γ. They were interpolated to 4×4×4 wavevectors, with the long-ranged forces of the Born charges. A mode's diffusivity sums its couplings to the others by the heat flux, and we gave that sum's delta function a Gaussian's standard deviation of 1.2 meV, which is four spacings of the lower half of the modes. The modes have Bose–Einstein statistics, and the structure is frozen at every temperature. Anharmonicity, the long free paths of sound waves, any electrons' heat and a film's interfaces are left out.", "known_error": "It usually reads low, and it failed its check on films. For about 55 bulk oxide glasses at room temperature, it gave a median 0.8 of the measured value, and 0.65 to 1.1 for eight in ten. About a quarter of those were measured as diffusivities, which we multiplied by our own heat capacities. For 19 oxide and nitride films the median was 0.8 too, but that range was 0.5 to 1.6, and it predicted the changes between one laboratory's films no better than assuming none. In–Zn and In–Ga–Zn oxides read 0.45 to 0.75, and no oxide of Hf or Zr could be checked. Other temperatures are nearly unchecked, and the cold values can be much lower still, as Si₃N₄'s was at 100 K.", "at_300_k_w_per_m_k": 0.576, "along_x_y_and_z_at_300_k_w_per_m_k": [0.64, 0.504, 0.584], "by_temperature_w_per_m_k": {"100 K": 0.296, "150 K": 0.398, "200 K": 0.475, "250 K": 0.532, "300 K": 0.576, "400 K": 0.634, "500 K": 0.669, "600 K": 0.691}}, "dielectric_response": {"method": "Perturbation theory in r²SCAN+rVV10 by our DFT code, on a shifted 2×2×2 mesh, with the ions' part from the harmonic modes at Γ. One soft mode can dominate that part in a cell.", "known_error": "These weren't themselves checked against measurements. In 356 oxide cells both constants were a median 2% above those of a method in VASP, whose static constant erred by about 25% against measured oxides. That one was 1.6 to 1.8 times too high for five of nine films with much La or Zr, and only 0.4 to 0.6 of the four highest measured constants, those of Nb₂O₅, SrTa₂O₆, LaLuO₃ and a bismuth borate.", "electronic_dielectric_constant": 3.57, "static_dielectric_constant": 12.4, "mean_born_charges_e": {"Hf": 4.82, "O": -2.21, "Si": 3.71, "Ta": 5.29}}, "run_times": ["r²SCAN+rVV10 relaxation, perturbation theory with a field and Allen–Feldman sums in our DFT code (100 atoms): 711 s on 16 vCPUs (AMD EPYC)."]}